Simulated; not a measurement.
{"formula": "NaCuMgS2", "space_group": "P2/c", "property": "effective masses", "method": {"name": "r²SCAN without spin–orbit coupling or phonons, as the bare bands' conductivity masses, averaged over each edge's carriers at 300 K", "program": "The DFT code and BoltzTraP2 26.3.1", "known_error": "In our tests against HSE06 with spin–orbit coupling, r²SCAN's mean masses were 8% off for the electrons of 12 semiconductors and 13% off for the holes of nine, which were mostly too light."}, "notes": ["A carrier's mass is the harmonic mean over directions.", "The distance to the next band is the least at one k-point, among the states within 0.1 eV of the edge.", "Coordinates of k are in the reciprocal axes of the conventional cell.", "The remaining notes are on the crystal's structure and ground state.", "r²SCAN puts Cu's and Ag's filled d levels too high, so such a compound's gap is typically 0.6 to 1.1 eV too narrow, and can close."], "structure": {"cell": {"a": 6.426, "b": 5.074, "c": 6.603, "beta": 100.19}, "sites": [["Na", "2e", 0, 0.3412, 0.25], ["Cu", "2b", 0.5, 0.5, 0], ["Mg", "2f", 0.5, 0.994, 0.25], ["S", "4g", 0.2574, 0.2102, 0.9607]], "relaxed_in": "r²SCAN", "starting_structure": "a calculated one from the Alexandria database"}, "values": {"electron_mass_mₑ": 0.61, "electron_masses_by_direction_mₑ": {"along b": 0.59, "at 3° from the normal to the bc plane": 0.6, "at 3° from c": 0.64}, "electron_density_of_states_mass_mₑ": 0.83, "effective_density_of_conduction_states_at_300_K_per_cm3": 1.9e+19, "conduction_bottom_at": "near k = (0, 0.06, 0)", "distance_to_the_next_conduction_band_eV": 0.14, "hole_mass_mₑ": 1.5, "hole_masses_by_direction_mₑ": {"at 6° from [101]": 0.99, "along b": 1.5, "at 7° from [10−1]": 2.9}, "hole_density_of_states_mass_mₑ": 2.0, "effective_density_of_valence_states_at_300_K_per_cm3": 7e+19, "valence_top_at": "zone-boundary point k = (0, 0.5, 0)", "distance_to_the_next_valence_band_eV": 0.02}, "ground_state": {"method": "r²SCAN", "program": "dft", "energy_above_hull_meV_per_atom": 73, "magnetic_order": "none"}, "run_times": {"this_property": ["r²SCAN single point with band energies, 3 runs (10 atoms, 48 k-points): from 12 s (bands at 1 k-point) to 27 s (bands at 74 k-points) on 4 vCPUs (Intel Xeon), summing to 58 s.", "r²SCAN single point with band energies, 4 runs (10 atoms, 48 k-points): from 9 s (bands at 292 k-points) to 11 s (bands at 320 k-points) on 16 vCPUs (Intel Xeon), summing to 39 s.", "BoltzTraP2, band interpolation and Boltzmann transport (10 atoms, 7 bands, 625 irreducible k-points): 25 s on 4 vCPUs (AMD EPYC).", "Together these used 16 vCPU-minutes."]}}